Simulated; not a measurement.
{"formula": "SrBi2Se4", "space_group": "R-3m", "property": "refractive index and optical absorption", "method": {"name": "r²SCAN+rVV10 by independent particles, moved to HSE06's gap, without excitons, local fields, phonons or spin–orbit coupling", "program": "dft", "known_error": "In our test on PbTe, whose gap spin–orbit coupling nearly closes, this method falsely made it a solar cell of 28% efficiency."}, "notes": ["Local fields would lower the index and the absorption most for light polarised perpendicular to its layers. In our tests on four layered semiconductors, that index less the one within the layers was 0.2 to 0.6 too high, so a large birefringence may be half the real one, and a small one many times too small or of the wrong sign. If p, d or f levels of Bi form a band edge, spin–orbit coupling mixes them, which can brighten a weak or forbidden transition, though not one that parity forbids, and can shrink the spread between polarisations.", "The onsets share the error of HSE06's gap. In our tests on 56 compounds of Tl, Pb or Bi, HSE06 without spin–orbit coupling missed the measured gap by 0.5 eV on average, and was usually too wide.", "The remaining notes are on the crystal's structure and ground state.", "The ground state's two gaps alone don't show whether spin–orbit coupling has inverted the bands.", "Without spin–orbit coupling, the gap in r²SCAN+rVV10 of a compound of Pb, Bi or Po can be far wider than the real one, as it is in PbTe and Bi₂Te₃.", "With spin–orbit coupling a gap in r²SCAN+rVV10 is usually too narrow, unless the bands are inverted, so it needn't be nearer the real one than the gap without."], "caution": "Some of these results are doubtful; see the notes after them.", "values": {"refractive_index_at_long_wavelengths": 3.27, "electronic_permittivity": 10.7, "refractive_index_at_589_nm": 4.05, "refractive_index_at_589_nm_by_polarisation": {"across c": 4.23, "along c": 3.66}, "birefringence_at_long_wavelengths": 0.222, "birefringence_at_589_nm": 0.567, "abbe_number": null, "onset_of_direct_absorption_at_1_per_μm_eV": 1.7, "onset_above_band_gap_eV": 0.49, "onset_of_direct_absorption_at_10_per_μm_eV": 2.32, "direct_absorption_at_589_nm_per_μm": 3.7, "efficiency_of_an_ideal_solar_cell_0.5_μm_thick_by_direct_absorption_percent": 21.6}, "structure": {"cell": {"a": 4.225, "c": 40.089}, "sites": [["Sr", "3a", 0, 0, 0], ["Bi", "6c", 0, 0, 0.4279], ["Se", "6c", 0, 0, 0.132], ["Se", "6c", 0, 0, 0.287]], "relaxed_in": "r²SCAN+rVV10", "starting_structure": "a calculated one, made by putting other elements into a structure from the Materials Project or the Crystallography Open Database and relaxing it with the learned potential PET-OMat"}, "ground_state": {"method": "r²SCAN+rVV10", "program": "dft", "energy_above_hull_meV_per_atom": 37, "magnetic_order": "none"}, "notes_on_the_results": {"notes": ["Spin–orbit coupling takes much of HSE06's gap, so this spectrum, which lacks it, may be far from the real one.", "Every transition is moved up by 0.26 eV, which makes the least direct gap 1.21 eV, as in HSE06. That is also its band gap.", "The transition across r²SCAN+rVV10's least direct gap, at Γ, is weak: its Kane energy 2|p|²/m is 0.29 eV, as a mean over polarisations (0.00 across c and 0.86 along c). The first transition at that point whose mean Kane energy is 1 eV or more lies 1.03 eV higher.", "Direct absorption that is under 1 per μm, but can still matter in a thick piece, begins at the least direct gap of 1.21 eV.", "Some polarisation reaches 1 per μm at 1.64 eV, and at 1.84 eV all of them do, a spread of 0.20 eV. By axis, it is first reached at 1.84 eV across c and 1.64 eV along c.", "Up to 8 eV, the mean ε₂, smoothed, has a peak of 20 at 3.9 eV.", "Light of 589 nm lies above the direct gap, so the index there is the real part of a complex one, which we haven't tested and which can change fast with the wavelength. The mean index rises by 0.5806 from 656 to 486 nm, for an Abbe number of 5.3, which doesn't count, since the crystal absorbs at or near those wavelengths.", "Sunlight (AM1.5G) offers 39.5 mA/cm² above the band gap of 1.21 eV, of which a film 500 nm thick on a mirror, with no reflection at its front, absorbs 26.0. With only the radiative loss of a perfect absorber with that gap, a film's efficiency would be 21.6%.", "Spin–orbit coupling, which is left out, narrows the least direct gap by 0.69 eV, and may move the onsets by as much. The absorption at 589 nm could then be much stronger. A solar cell's efficiency could be far from this one.", "Spin–orbit coupling may invert these bands, which would make this spectrum's edge false."]}, "run_times": {"this_property": ["HSE06 single point with band energies (7 atoms, 100 k-points, bands at 1 k-point): 37 s on 16 vCPUs (AMD EPYC).", "r²SCAN+rVV10 single point with independent-particle optics, 2 runs (7 atoms, 169 k-points): 21 s (1 k-point for the optics, 17 empty bands) and 3.8 min (42 empty bands) on 4 vCPUs (AMD EPYC).", "Together these used 26 vCPU-minutes."]}}